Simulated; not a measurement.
{"formula": "LiAsSe2", "space_group": "P1", "property": "spin–orbit splittings at the band edges", "method": {"name": "r²SCAN with spin–orbit coupling", "program": "dft", "known_error": "In our tests on 11 semiconductors with no atom heavier than tellurium, r²SCAN's split-off energies were typically 5% under the measured ones (in Carrier and Wei, arXiv:cond-mat/0403409), while its gaps are usually too narrow, and its spin splittings have had only one test against measurement (Sakano et al., arXiv:1205.3005)."}, "notes": ["The bands, and so the gap, were made self-consistent with spin–orbit coupling, with no atom moved.", "Coordinates of k are in the reciprocal axes of the conventional cell."], "caution": "The crystal's structure or ground state is in some doubt; see the notes after the results.", "structure": {"cell": {"a": 5.546, "b": 5.603, "c": 6.732, "alpha": 112.16, "beta": 109.68, "gamma": 91.45}, "sites": [["Li", "1a", 0, 0, 0], ["Li", "1a", 0.2525, 0.7535, 0.4938], ["As", "1a", 0.5168, 0.4265, 0.9747], ["As", "1a", 0.7827, 0.2679, 0.4894], ["Se", "1a", 0.1913, 0.2281, 0.4514], ["Se", "1a", 0.4719, 0.9928, 0.9451], ["Se", "1a", 0.7125, 0.6619, 0.4138], ["Se", "1a", 0.9362, 0.4767, 0.9233]], "relaxed_in": "r²SCAN", "starting_structure": "a calculated one from the Alexandria database"}, "values": {"r²SCAN_gap_without_the_coupling_eV": 1.0, "r²SCAN_gap_with_the_coupling_eV": 0.95, "valence_top_at": "near k = (0.52, 0.46, −0.42)", "conduction_bottom_at": "near k = (0.45, −0.5, 0.28)", "valence_spin_splitting_meV": 56, "valence_spin_splitting_coefficient_α_eV_Å": 0.44, "conduction_spin_splitting_meV": 44}, "measured": ["Measured on LiAsSe2 (Cc): band gap 1.06 eV (powder)."], "ground_state": {"method": "r²SCAN", "program": "dft", "energy_above_hull_meV_per_atom": 12, "magnetic_order": "none"}, "notes_on_the_results": {"notes": ["Without the coupling, neither edge is a threefold level that lies clear of the other bands, so no split-off energy is given.", "Spins at the valence edge: the band's two branches lie 56 meV apart. The edge lies 0.095 Å⁻¹ from the zone-boundary point k = (0.5, 0.5, −0.5), where time reversal makes them meet, and 13 meV higher than the band there. Near that point they part by 2αk, with a linear coefficient α of 0.44 eV Å roughly along [2 3 −3], 0.19 roughly along [3 −2 0], and 0.13 at right angles to both. The edge's offset is partly in a direction with less splitting, and parts the levels only as 0.067 Å⁻¹ would at the largest α. The spins point towards the point or away from it, in a radial pattern, one way where k lies roughly along [0 0 1] and the other way where it lies across that. Their component along any one axis makes up at most 79% of their squared length, with each direction of k weighted by its splitting squared. Rashba's pattern makes up 10% of the spins' squared length, with the same weights.", "Spins at the conduction edge: the band's two branches lie 44 meV apart, with their spins roughly along [3 2 2]. The edge is a valley away from the k-points at which time reversal makes them meet, so it has no linear coefficient. Of such points the band comes nearest to the edge at the zone-boundary point k = (0.5, 0.5, −0.5), 87 meV higher, near which its branches part by 2αk, with α of 0.16 eV Å roughly along [0 0 1], 0.11 roughly along [3 −2 0], and 0.06 at right angles to both.", "The remaining notes are on the crystal's structure and ground state.", "The crystal lies 12 meV per atom above another structure of this formula, a measured one (COD 4102046) in space group Cc.", "At its size, the gap in r²SCAN is typically 20 to 40% too narrow, by our tests, and can be under half the real one."]}, "run_times": {"this_property": ["r²SCAN+SOC single point with band energies (8 atoms, 4×4×4 k-mesh, with a search for the band edges over many further k-points): 45 s on 16 vCPUs (Intel Xeon)."]}}